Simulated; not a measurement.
{"formula": "GdYAg2O4", "space_group": "P-3m1", "property": "effective masses", "method": {"name": "r²SCAN without spin–orbit coupling or phonons, as the bare bands' conductivity masses, averaged over each edge's carriers at 300 K", "program": "The DFT code and BoltzTraP2 26.3.1", "known_error": "We have no test on magnets or on bands as narrow as its holes', whose masses depend strongly on the functional, and whose real carriers often hop as small polarons."}, "notes": ["A carrier's mass is the harmonic mean over directions.", "The distance to the next band is the least at one k-point, among the states within 0.1 eV of the edge.", "The masses are averaged over magnetic domains.", "Spin–orbit coupling on its heavy atoms can change the masses markedly.", "The moments are held in their order, which a real crystal may have lost at 300 K. Another order, even of nearly the same energy, can halve or double a heavy mass.", "The remaining notes are on the crystal's structure and ground state.", "The gap in r²SCAN is typically 20 to 30% too narrow, by our tests.", "r²SCAN can choose the wrong magnetic order, or give one to a crystal that really has none."], "structure": {"cell": {"a": 3.542, "c": 12.411}, "sites": [["Ag", "2d", "1/3", "2/3", 0.2517], ["Gd", "1a", 0, 0, 0], ["Y", "1b", 0, 0, 0.5], ["O", "2d", "1/3", "2/3", 0.0861], ["O", "2d", "1/3", "2/3", 0.4174]], "relaxed_in": "r²SCAN", "starting_structure": "a calculated one from the Open Quantum Materials Database"}, "values": {"electron_mass_mₑ": 0.65, "electron_masses_by_direction_mₑ": {"in the ab plane": 0.94, "along c": 0.41}, "electron_density_of_states_mass_mₑ": 0.69, "effective_density_of_conduction_states_at_300_K_per_cm3": 1.4e+19, "distance_to_the_next_conduction_band_of_its_spin_eV": 0.55, "hole_mass_mₑ": 3.2, "hole_masses_by_direction_mₑ": {"in the ab plane": 2.3, "along c": 12}, "hole_density_of_states_mass_mₑ": 14, "effective_density_of_valence_states_at_300_K_per_cm3": 1.3e+21, "distance_to_the_next_valence_band_of_its_spin_eV": 0.0}, "ground_state": {"method": "r²SCAN", "program": "dft", "energy_above_hull_meV_per_atom": 4, "magnetic_order": "antiferromagnetic"}, "notes_on_the_results": {"notes": ["The magnetic cell is twice as large as the crystal's primitive cell. That folds the bands, so the next band can be the same one, brought from another wavevector."]}, "run_times": {"this_property": ["r²SCAN single point with band energies, 6 runs (16 atoms, 162 k-points, spin-polarised): from 28 s (bands at 148 k-points) to 80 s (bands at 320 k-points) on 16 vCPUs, summing to 4.6 min.", "BoltzTraP2, band interpolation and Boltzmann transport (16 atoms, 14 bands, 727 irreducible k-points): 37 s on 4 vCPUs (AMD EPYC).", "Together these used 77 vCPU-minutes."]}}